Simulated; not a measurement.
{"formula": "K4BaSi3O9", "space_group": "Ama2", "property": "spin–orbit splittings at the band edges", "method": {"name": "r²SCAN with spin–orbit coupling", "program": "dft", "known_error": "In our tests on 11 semiconductors with no atom heavier than tellurium, r²SCAN's split-off energies were typically 5% under the measured ones (in Carrier and Wei, arXiv:cond-mat/0403409), while its gaps are usually too narrow, and its spin splittings have had only one test against measurement (Sakano et al., arXiv:1205.3005)."}, "notes": ["The bands, and so the gap, were made self-consistent with spin–orbit coupling, with no atom moved.", "Coordinates of k are in the reciprocal axes of the conventional cell.", "The remaining notes are on the crystal's structure and ground state.", "The gap in r²SCAN is typically 20 to 30% too narrow, by our tests."], "values": {"r²SCAN_gap_without_the_coupling_eV": 5.01, "r²SCAN_gap_with_the_coupling_eV": 5.01, "valence_top_at": "near k = (0, 0.42, 0.08)", "conduction_bottom_at": "Γ", "valence_spin_splitting_meV": 1, "conduction_spin_splitting_meV": 0, "conduction_spin_splitting_coefficient_α_eV_Å": "under 0.05"}, "structure": {"cell": {"a": 11.141, "b": 8.117, "c": 11.974}, "sites": [["K", "4a", 0, 0, 0], ["K", "4a", 0, 0, 0.4725], ["K", "4b", 0.25, 0.0496, 0.6876], ["K", "4b", 0.25, 0.2422, 0.9696], ["Ba", "4b", 0.25, 0.0033, 0.2255], ["Si", "4b", 0.25, 0.2725, 0.4274], ["Si", "8c", 0.0266, 0.3028, 0.246], ["O", "4a", 0, 0, 0.7172], ["O", "4b", 0.25, 0.0814, 0.4619], ["O", "4b", 0.25, 0.4079, 0.5235], ["O", "8c", 0.0856, 0.2248, 0.1362], ["O", "8c", 0.0923, 0.2782, 0.7971], ["O", "8c", 0.132, 0.3065, 0.3452]], "relaxed_in": "r²SCAN", "starting_structure": "a calculated one from the Materials Project"}, "ground_state": {"method": "r²SCAN", "program": "dft", "energy_above_hull_meV_per_atom": 0, "magnetic_order": "none"}, "notes_on_the_results": {"notes": ["Without the coupling, neither edge is a threefold level that lies clear of the other bands, so no split-off energy is given.", "Spins at the valence edge: the band's two branches lie 1.2 meV apart. The edge is a valley away from the k-points at which time reversal makes them meet, so it has no linear coefficient.", "Spins at the conduction edge: the band's two branches lie within 1 meV of each other. Near Γ they have no splitting that is linear in k, or one with a coefficient under 0.05 eV Å."]}, "run_times": {"this_property": ["r²SCAN+SOC single point with band energies (34 atoms, 18 k-points, with a search for the band edges over many further k-points): 2.4 min on 16 vCPUs (AMD EPYC)."]}}